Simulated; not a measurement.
{"formula": "Na4Pu3TiS8", "space_group": "C2/m", "property": "relaxed structure and formation energy", "method": {"name": "r²SCAN", "program": "dft", "known_error": "On compounds of Pa to Cm in our tests, with or without rVV10, it missed over 50 measured formation enthalpies by 0.07 to 0.08 eV per atom and 147 volumes by 2.2% on average."}, "notes": ["A learned potential took the relaxation's first steps, and DFT finished it. No distortion of lower symmetry was looked for, except any that an order of spins or orbitals brings, so the crystal may be unstable against one.", "In our tests the cohesive energies of 22 transition metals missed by 0.4 eV per atom on average, and a compound carries its elements' errors in proportion.", "In our tests the cohesive energies of Th to Cm missed by up to 1 eV per atom.", "The density takes Pu's mass number as 244.", "A label such as Na1 counts that element's sites, in the structure's order.", "A partly filled 5f shell has several states in r²SCAN, and a calculation can end in one that is up to 0.1 eV per atom above the lowest, with another gap and another ranking of the magnetic orders. An order of the 5f electrons can distort a crystal far more here than it really does: in our tests it strained a cubic one by 3.5%.", "The moments on plutonium are the spins alone, without the orbital moment, which opposes the spin and is usually as large or larger. The real moments on plutonium, and their order, may be quite different, or they may vanish. With five 5f electrons plutonium's real moment is about 1 μB at most, and with six it is zero, so a larger spin here doesn't mean a larger real moment.", "Plutonium has no stable isotope, so this crystal is radioactive.", "Whether the band gap is direct is left open, since the calculated cell is nearly 4 copies of a smaller one, whose bands it folds together. r²SCAN puts the filled 5f levels of plutonium too high and the empty ones too low, so the real gap may be much wider than r²SCAN's.", "r²SCAN can choose the wrong magnetic order, or give one to a crystal that really has none."], "caution": "Some of these results are doubtful; see the notes after them.", "structure": {"cell": {"a": 13.776, "b": 7.944, "c": 8.036, "beta": 124.85}, "sites": [["Na", "2a", 0, 0, 0], ["Na", "2b", 0, 0.5, 0], ["Na", "4e", 0.25, 0.25, 0], ["Pu", "2c", 0, 0, 0.5], ["Pu", "4f", 0.25, 0.25, 0.5], ["Ti", "2d", 0, 0.5, 0.5], ["S", "4i", 0.2451, 0, 0.7361], ["S", "4i", 0.2683, 0, 0.277], ["S", "8j", 0.0039, 0.2674, 0.2787]], "relaxed_in": "r²SCAN", "before_relaxation": {"source": "a calculated one from the Alexandria database", "space_group": "R-3m", "cell": {"a": 7.84, "c": 19.961}, "sites": [["Na", "3a", 0, 0, 0], ["Na", "9e", 0.5, 0, 0], ["Pu", "9d", 0.5, 0, 0.5], ["Ti", "3b", 0, 0, 0.5], ["S", "6c", 0, 0, 0.2435], ["S", "18h", 0.1566, 0.8434, 0.5732]]}}, "values": {"formation_energy_eV_per_atom": -1.824, "cohesive_energy_eV_per_atom": 4.47, "band_gap_eV": 0.18, "density_g_per_cm3": 5.19, "volume_Å3_per_atom": 22.55, "magnetic_order": "ferromagnetic", "kind_of_order_is_decided_in_this_method": false, "net_moment_μB_per_formula_unit": 16.0, "dimensions_of_bonding": 3, "is_polar": false, "nearest_neighbours_Å": {"Ti–S": 2.59, "Pu–S": 2.77, "Na–S": 2.88}, "neighbours": {"Na1": "6 S (2 at 3.03 and 4 at 3.07 Å) [NaS₆ octahedron]", "Na2 and Na3": "6 S at 2.88 Å [NaS₆ octahedron, angles 80 to 100°]", "Pu1 and Pu2": "6 S at 2.77 to 2.79 Å [PuS₆ octahedron, angles 81 to 99°]", "Ti": "6 S (4 at 2.59 and 2 at 2.62 Å) [TiS₆ octahedron]", "S1": "3 Pu at 2.77 Å and 3 Na at 2.88 Å", "S2 and S3": "1 Ti at 2.59 to 2.62 Å, 2 Pu at 2.78 to 2.79 Å and 3 Na at 2.88 to 3.07 Å"}, "shortest_distances_of_other_pairs_Å": {"Na–Na": 3.97, "Pu–Pu": 3.97, "Pu–Ti": 3.97}}, "notes_on_the_results": {"notes": ["The crystal's structure is within 0.1 Å of space group R-3m.", "The crystal's relaxation began in space group R-3m with 16 atoms in the primitive cell, and didn't keep that symmetry.", "Through its 6 S, Na1 shares edges with 6 Na and 6 Pu, and corners with 6 Ti. Through their 6 S, Na2 and Na3 each share edges with 6 Na, 4 Pu and 2 Ti, and corners with 6 Pu. Through its 6 S, each Pu shares edges with 6 Na, 4 Pu and 2 Ti, and corners with 6 Na. Through its 6 S, Ti shares edges with 6 Na and 6 Pu, and corners with 6 Na.", "The formation energy is relative to bcc Na, distorted δ-Pu (not its usual form, antiferromagnetic in r²SCAN, unlike the real metal), ω-Ti (lower in r²SCAN than its usual form) and orthorhombic S₈.", "No energy above the hull was calculated in this method.", "The magnetic order is undecided, since the lowest states are too close to rank with confidence.", "The gap depends on the order: in r²SCAN and on the same k-points, another state, with opposed spins and no net moment, has a gap that is 0.09 eV wider.", "The d and f electrons can settle in several states here, and a plain start needn't reach the lowest. So after a first relaxation and search of the magnetic orders, the DFT code searched for it, on coarse settings and with no symmetry imposed. The r²SCAN structure and order were then found again, starting from that search's orbitals. A lower state may still exist, as in a larger cell. Each search of the orbitals was also tried with a negligible U, of 10⁻⁶ eV, which can change where it ends. The crystal isn't compared with competing phases, since their orbitals weren't searched in that way. The ground state wasn't run with spin–orbit coupling, since such a run can't be started from chosen orbitals here."]}, "run_times": {"relaxation_and_ground_state": ["The learned potential PET-OMat, first guess at the structure, which DFT may not use (16 atoms): 11 s on 4 vCPUs (AMD EPYC).", "r²SCAN single point, 27 runs (spin-polarised): from 25 s (16 atoms, 3×3×3 k-mesh) to 20 min (32 atoms, 36 k-points, light settings) on 4 vCPUs, summing to 2.8 h.", "r²SCAN single point, 13 runs (spin-polarised): from 11 s (16 atoms, 5×5×5 k-mesh, light settings) to 4.2 min (32 atoms, 64 k-points, light settings) on 16 vCPUs, summing to 22 min.", "r²SCAN single point (16 atoms, 4×4×4 k-mesh, spin-polarised): 3.3 min on 8 vCPUs (Intel Xeon).", "r²SCAN relaxation, 2 runs (spin-polarised): 3.4 min (16 atoms, 5×5×5 k-mesh, 7 steps) and 7.0 min (32 atoms, 60 k-points, 2 steps) on 16 vCPUs (Intel Xeon).", "r²SCAN relaxation, 3 runs (16 atoms, spin-polarised): from 5.7 min (120 k-points, 2 steps) to 17 min (48 k-points, 8 steps) on 4 vCPUs (Intel Xeon), summing to 34 min.", "r²SCAN search for the lowest filling of the orbitals, 2 runs (16 atoms, 2×2×2 k-mesh, spin-polarised, light settings): 22 to 42 s each on 8 vCPUs (Intel Xeon).", "r²SCAN search for the lowest filling of the orbitals, 4 runs (spin-polarised, light settings): from 66 s (16 atoms, 2×2×2 k-mesh) to 4.0 min (32 atoms, 4 k-points) on 4 vCPUs (Intel Xeon), summing to 11 min.", "r²SCAN single point with band energies, 2 runs (16 atoms, 120 k-points, spin-polarised): 6.1 min (bands at 20 k-points) and 12 min (bands at 117 k-points) on 4 vCPUs (Intel Xeon).", "Together these used 25 vCPU-hours."]}}